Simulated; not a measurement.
{"material": "amorphous Fe₆₈B₁₈Zr₁₄", "nominal_atomic_percent": {"B": 18.0, "Fe": 68.0, "Zr": 14.0}, "how_its_cells_were_made": "The learned potential PET-OMat-S 1.0 cooled 4 melts of about 100 atoms (starting temperature 2900 to 3200 K) at 81 to 87 K/ps, with its pressure corrected to DFT's, to 45% of their starting temperature, and then to 300 K in a few ps. VASP, in r²SCAN at one k-point, with collinear spin from a ferromagnetic start, then relaxed each glass's atoms and volume at 0 K. So fast a quench leaves more disorder than a real glass has, and the composition may really crystallise or unmix.", "cell": "Number 2 of 4. One cell's values scatter about the glass's.", "atoms_in_the_cell": {"B": 18, "Fe": 68, "Zr": 14}, "structure": {"method": "A learned potential's quench, relaxed in r²SCAN by VASP.", "cubic_cell_side_angstrom": 10.665, "positions_angstrom": {"B": [[4.92, 9.92, 8.67], [10.65, 1.64, 1.71], [0.0, 4.34, 10.07], [8.81, 9.64, 10.26], [5.67, 2.84, 9.03], [2.87, 7.04, 6.21], [6.33, 4.73, 6.59], [6.58, 0.39, 2.72], [0.86, 4.84, 8.59], [1.76, 7.98, 9.37], [7.72, 9.82, 3.03], [4.53, 2.69, 1.34], [3.23, 7.69, 10.21], [7.56, 4.13, 1.77], [3.93, 10.05, 5.19], [0.66, 0.94, 7.24], [0.94, 8.99, 4.35], [3.52, 2.9, 5.76]], "Fe": [[5.21, 4.15, 4.92], [2.65, 9.87, 3.34], [0.34, 10.46, 2.74], [4.99, 3.27, 7.21], [7.4, 4.04, 3.95], [2.32, 8.98, 5.98], [0.86, 7.01, 5.4], [5.8, 1.06, 7.92], [6.88, 9.37, 1.11], [0.11, 10.55, 0.18], [8.86, 8.68, 8.2], [1.17, 9.72, 8.22], [2.9, 1.2, 4.45], [4.48, 0.84, 2.61], [3.63, 8.26, 8.02], [6.26, 3.31, 0.21], [10.27, 9.45, 6.4], [0.53, 2.06, 3.62], [7.34, 2.81, 6.18], [4.66, 7.79, 5.62], [7.91, 7.76, 10.44], [9.37, 9.54, 4.2], [5.38, 9.72, 6.66], [5.82, 7.18, 1.19], [0.69, 4.46, 4.02], [1.54, 1.31, 9.11], [0.24, 5.01, 6.54], [9.03, 7.23, 6.11], [3.81, 2.4, 9.53], [2.7, 5.08, 5.45], [8.33, 1.21, 4.05], [0.82, 3.73, 1.45], [9.33, 8.91, 1.59], [6.29, 2.43, 2.5], [1.54, 6.01, 10.39], [1.88, 3.59, 9.89], [0.42, 7.51, 7.74], [6.81, 4.52, 8.54], [9.55, 3.3, 5.18], [10.53, 7.54, 3.34], [6.64, 6.26, 5.18], [9.77, 0.26, 8.7], [2.31, 6.19, 8.03], [3.29, 4.28, 0.9], [1.35, 2.68, 5.84], [7.04, 9.99, 9.17], [9.29, 3.25, 2.59], [8.36, 4.92, 6.55], [7.11, 5.54, 0.08], [10.46, 2.24, 10.45], [4.68, 6.17, 3.7], [3.65, 6.68, 1.43], [8.74, 3.83, 0.03], [10.66, 2.97, 8.03], [9.64, 1.23, 6.17], [9.38, 5.61, 4.35], [7.75, 0.02, 6.72], [3.96, 9.21, 1.26], [1.71, 5.86, 2.46], [2.58, 3.75, 7.61], [2.98, 9.91, 9.8], [7.3, 8.76, 5.31], [2.67, 7.54, 3.88], [5.2, 8.41, 10.0], [1.05, 0.18, 5.28], [4.51, 5.75, 6.81], [10.36, 8.23, 9.97], [5.5, 4.73, 1.97]], "Zr": [[9.26, 5.88, 8.84], [9.83, 5.91, 1.28], [7.71, 7.18, 2.96], [3.19, 3.46, 3.31], [4.43, 5.39, 9.61], [5.37, 0.66, 0.11], [1.45, 8.41, 1.27], [5.59, 1.28, 5.0], [8.37, 0.98, 1.09], [3.26, 0.77, 7.23], [5.32, 8.98, 3.43], [2.35, 1.25, 1.16], [6.53, 7.28, 7.81], [8.02, 2.17, 8.69]]}}, "density": {"method": "The volume that VASP's r²SCAN gave after the learned potential's quench.", "known_error": "Against 31 measured amorphous metals it was 3% high on average, and its root-mean-square error in a change was 9%.", "g_per_cm3": 7.21}}